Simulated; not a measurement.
{"formula": "Sn", "space_group": "P6/mmm", "property": "relaxed structure and formation energy", "method": {"name": "r²SCAN", "program": "dft", "known_error": "On elements in our tests, it missed measured volumes by 1.5% on average. Its competing phases and elements may have used any of our builds. Put on one zero, their energies agreed within 0.13 meV per atom in nine of ten, but about one magnetic run in fifty ended in another state."}, "notes": ["The values with spin–orbit coupling rest on a further run, with no atom moved. All the others leave it out.", "The hull is built from a list of measured and predicted phases of these elements, in the same method. Most of those were relaxed by a learned potential and then loosely by DFT, which in a few left the potential's cell as it was.", "The states at the Fermi level are averaged over about 0.1 eV.", "The formation energy is relative to grey Sn.", "r²SCAN puts grey tin, the reference for Sn, about 0.1 eV per atom too far below white tin, the metal (against the real difference in Mehl et al., arXiv:2010.07168). So a metal's formation energy can be about 0.1 eV too high for each Sn atom, as our fit to measured intermetallics also finds, with a wide scatter. That changes its energy above the hull only where elemental Sn is a competing phase."], "structure": {"cell": {"a": 3.241, "c": 3.025}, "sites": [["Sn", "1a", 0, 0, 0]], "relaxed_in": "r²SCAN", "before_relaxation": {"source": "a calculated one from the Open Quantum Materials Database", "space_group": "Cmce", "cell": {"a": 5.632, "b": 11.829, "c": 3.356}, "sites": [["Sn", "8f", 0, 0.1324, 0.0189]]}}, "values": {"formation_energy_eV_per_atom": 0.136, "energy_above_hull_meV_per_atom": 136, "cohesive_energy_eV_per_atom": 3.12, "band_gap_eV": 0.0, "states_at_fermi_level_per_eV_per_atom": 0.47, "unenhanced_sommerfeld_coefficient_mJ_per_K2_per_mol_of_atoms": 1.11, "density_g_per_cm3": 7.17, "volume_Å3_per_atom": 27.51, "magnetic_order": "none", "formation_energy_with_spin_orbit_eV_per_atom": 0.138, "band_gap_with_spin_orbit_eV": 0.0, "states_at_fermi_level_with_spin_orbit_per_eV_per_atom": 0.47, "dimensions_of_bonding": 3, "is_polar": false, "nearest_neighbours_Å": {"Sn–Sn": 3.02}, "neighbours": {"Sn": "8 Sn (2 at 3.02 and 6 at 3.24 Å) [hexagonal bipyramid]"}}, "measured": ["Measured on Sn (I41/amd): Sommerfeld coefficient 1.78 mJ/(K² mol of atoms) (from the heat capacity).", "Measured on Sn (phase not stated): Sommerfeld coefficient 1.78 mJ/(K²·mol of atoms) (extrapolated to 0 K).", "Measured on Sn (I41/amd): Sommerfeld coefficient 1.74 mJ/(K²·mol of atoms).", "Measured on Sn (α): band gap 0.0 eV (0 K, direct).", "Measured on Sn (Fd-3m): band gap 0 eV (at an unstated temperature).", "Measured on Sn (α (gray tin), Fd-3m): band gap 0.0 eV (zero-gap).", "Measured on Sn (I41/amd): cohesive energy 302.1 kJ/mol, or 3.131 eV per atom (atomization enthalpy at 298 K).", "Measured on Sn (I41/amd): cohesive energy 3.12 eV per atom (heats of formation).", "Measured on Sn (phase not stated): cohesive energy 301 kJ/mol (atomization enthalpy at 0 K).", "Measured on Sn (white, tetragonal, I41/amd): density 7.31 g/cm³ (298 K).", "Measured on Sn (body-centred tetragonal, I41/amd): density 7.28 g/cm³.", "Measured on Sn (grey, Fd-3m): formation enthalpy -2.1 kJ/mol (298 K).", "Measured on Sn (grey, Fd-3m): formation enthalpy -2.1 kJ/mol (relative to white Sn).", "Measured on Sn (I41/amd): volume 27.06 Å³/atom (298 K, diffraction)."], "notes_on_the_results": {"notes": ["DFT reaches this structure both by itself and after a learned potential has taken the relaxation's first steps. No distortion of lower symmetry was looked for, except any that an order of spins or orbitals brings, so the crystal may be unstable against one.", "The crystal's relaxation began in space group Cmce with 4 atoms in the primitive cell, and ended within 0.03 Å of the higher symmetry of space group P6/mmm.", "Another structure of this formula, a measured one (COD 9008568) in space group Fd-3m, lies 135 meV per atom below the crystal. That structure has a formation energy of 0.000 eV per atom and 35.6 Å³ per atom, and is listed with 2 atoms in its primitive cell. On its own mesh of k-points, that structure's gap is zero in r²SCAN.", "No moments survive from a start with parallel spins."]}, "run_times": {"relaxation_and_ground_state": ["The learned potential PET-MAD, first guess at the structure, which DFT may not use (4 atoms): 9 s on 4 vCPUs (Intel Xeon).", "r²SCAN single point, 3 runs (spin-polarised): from 8 s (1 atom, 392 k-points) to 19 s (4 atoms, 105 k-points) on 4 vCPUs (Intel Xeon), summing to 44 s.", "r²SCAN relaxation, 5 runs: from 14 s (4 atoms, 120 k-points, 8 steps) to 21 s (4 atoms, 360 k-points, 7 steps) on 4 vCPUs (Intel Xeon), summing to 86 s.", "r²SCAN relaxation (4 atoms, 1,920 k-points, 6 steps): 23 s on 16 vCPUs (Intel Xeon).", "r²SCAN single point with band energies (1 atom, 1,872 k-points, bands at 536 k-points): 11 s on 4 vCPUs (Intel Xeon).", "r²SCAN single point with density of states (1 atom, 5,700 k-points): 15 s on 4 vCPUs (Intel Xeon).", "r²SCAN+SOC single point with density of states (1 atom, 5,700 k-points): 29 s on 4 vCPUs (Intel Xeon).", "Together these used 19 vCPU-minutes."]}}